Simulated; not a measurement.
{"formula": "NbRuSn", "space_group": "P-62m", "property": "Mössbauer parameters", "of": {"nucleus": "99Ru"}, "method": {"name": "r²SCAN", "program": "dft", "known_error": "In our tests its isomer shifts missed 11 measured ones by 0.06 mm/s on average, of a range of 1.9."}, "notes": ["The parameters are for atoms at rest. Velocities are for the γ ray of 89.4 keV. The coupling is eQVzz, for the excited level's tabulated quadrupole moment Q of +231 mb (Stone, IAEA, INDC(NDS)-0833, 2021). A site's number counts its element's sites in the structure's order.", "The isomer shift is against Ru metal, from the density at the nucleus by a straight line that is fitted to the measured shifts of 11 sites. Four of those are complex ions, which we calculated in salts of our own choice. We haven't compared this nucleus's calculated couplings with measured ones.", "Spin–orbit coupling is left out, which can move the gradients at and beside Sn. In our tests it moved some heavy elements' by next to nothing, and Bi's in Bi₂Se₃ by over half."], "values": {"sites": {"Ru1": {"isomer_shift_mm_per_s": -0.47, "quadrupole_coupling_mm_per_s": 0.36, "Vzz_1e21_V_per_m2": 4.64, "asymmetry": 0, "Vzz_axis": "along c"}, "Ru2": {"isomer_shift_mm_per_s": -0.27, "quadrupole_coupling_mm_per_s": 0.45, "Vzz_1e21_V_per_m2": 5.79, "asymmetry": 0, "Vzz_axis": "along c"}}, "mean_isomer_shift_mm_per_s": -0.34}, "structure": {"cell": {"a": 7.621, "c": 3.084}, "sites": [["Nb", "3f", 0.3722, 0, 0], ["Ru", "1a", 0, 0, 0], ["Ru", "2d", "1/3", "2/3", 0.5], ["Sn", "3g", 0.708, 0, 0.5]], "relaxed_in": "r²SCAN", "starting_structure": "a calculated one from the Alexandria database"}, "ground_state": {"method": "r²SCAN", "program": "dft", "energy_above_hull_meV_per_atom": 101, "magnetic_order": "none"}, "notes_on_the_results": {"notes": ["By Löwdin's projections, Ru1's d orbitals hold 7.55 electrons, and dxy + dx²−y² − (dxz + dyz)/2 − dz² is −0.07, with z along the axis of Vzz; Ru2's d orbitals hold 7.40 electrons, and dxy + dx²−y² − (dxz + dyz)/2 − dz² is +0.13, with z along the axis of Vzz. These counts move charge from anions to cations, so they compare only between sites with like neighbours, and to about 0.03 electron. A positive imbalance makes Vzz more positive, but uneven p orbitals, which aren't counted, often outweigh it."]}, "run_times": {"this_property": ["r²SCAN single point with electric field gradients (9 atoms, 3,146 k-points): 27 s on 16 vCPUs (Intel Xeon).", "r²SCAN single point with electric field gradients (9 atoms, 1,701 k-points): 79 s on 4 vCPUs (Intel Xeon).", "r²SCAN single point (9 atoms, 784 k-points): 33 s on 4 vCPUs (AMD EPYC).", "Together these used 15 vCPU-minutes."]}}